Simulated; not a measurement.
{"formula": "CdMn(CO3)2", "space_group": "R-3", "property": "band gap and magnetic moments under pressure", "method": {"name": "r²SCAN+U (U = 1.7 eV on Mn), from cells of slightly less and more volume with the shape and atoms relaxed, at 0 K", "program": "dft", "known_error": "In our tests of r²SCAN on nine mostly stiff crystals without moments, the gap's dE/d ln V was on average 1.0 eV from the measured one and its dE/dP 7 meV per GPa, though a soft crystal's error per GPa can be many times that, and those tests say nothing of a magnet's slopes."}, "notes": ["The remaining notes are on the crystal's structure and ground state.", "In our tests on oxides of divalent Mn or Ni, the gap in r²SCAN with a U was mostly too narrow, by up to 1.8 eV.", "r²SCAN+U can choose the wrong magnetic order, or give one to a crystal that really has none."], "structure": {"cell": {"a": 4.864, "c": 15.935}, "sites": [["Cd", "3a", 0, 0, 0], ["Mn", "3b", 0, 0, 0.5], ["C", "6c", 0, 0, 0.2477], ["O", "18f", 0.0156, 0.2718, 0.2478]], "relaxed_in": "r²SCAN+U (U = 1.7 eV on Mn)", "starting_structure": "a calculated one from the Open Quantum Materials Database"}, "values": {"gap_slope_with_pressure_meV_per_GPa": 18.4, "gap_slope_with_log_volume_eV": -1.9, "least_direct_gap_slope_with_log_volume_eV": -1.21, "log_moment_slope_with_log_volume": 0.04, "hydrostatic_bulk_modulus_GPa": 103}, "ground_state": {"method": "r²SCAN+U", "program": "dft", "energy_above_hull_meV_per_atom": 0, "band_gap_eV": 3.36, "magnetic_order": "antiferromagnetic"}, "notes_on_the_results": {"notes": ["With 2% less and more volume (steps of 0.02 in ln V), and the shape and atoms relaxed, in the same magnetic order, the pressure changes by +2.15 and −1.97 GPa, which is a bulk modulus of 103 GPa. Each 1% of volume changes a by 0.17% and c by 0.66%.", "The r²SCAN+U gap changes by +36 meV when squeezed and by −40 meV when stretched, so dE/d ln V is −1.90 eV and dE/dP is 18.4 meV per GPa.", "The least direct gap changes by +21 meV when squeezed and by −27 meV when stretched, so its dE/d ln V is −1.21 eV and its dE/dP is 11.8 meV per GPa.", "The integral of the spin density's size, which is 0.50 μB per atom, changes by −0.08% when squeezed and by +0.08% when stretched, so d ln m/d ln V is 0.04."]}, "run_times": {"this_property": ["r²SCAN+U relaxation in a fixed cell, 9 runs (20 atoms, 192 k-points, spin-polarised): from 24 s (5 steps) to 1.7 min (4 steps) on 16 vCPUs, summing to 10 min.", "r²SCAN+U single point with band energies, 3 runs (20 atoms, 192 k-points, spin-polarised): from 18 s to 55 s (both of those: bands at 95 k-points) on 16 vCPUs, summing to 98 s.", "Together these used 3.1 vCPU-hours."]}}